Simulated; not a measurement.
{"formula": "Sr2CaIrO6", "space_group": "Fm-3m", "property": "magnetic ground state among collinear orders", "method": {"name": "r²SCAN", "program": "dft", "known_error": "On insulators without a U in our tests, it told rightly whether a magnet has a net moment or is an antiferromagnet in 124 of 135, missed measured ordered moments by 0.4 μB on average, and gave an order to 9 of 22 that really have none. Its competing phases and elements may have used any of our builds. Put on one zero, their energies agreed within 0.13 meV per atom in nine of ten, but about one magnetic run in fifty ended in another state."}, "notes": ["The moments are spins alone, and a site's is that within a sphere whose radius is about 0.4 of its atom's shortest bond. That holds only a third to three quarters of a 4d or 5d ion's spin.", "The values with spin–orbit coupling rest on a further run, with no atom moved and the spins started along c. All the others leave it out.", "The magnetic orders were compared without spin–orbit coupling, which is strong on Ir, and can change which is lowest."], "caution": "Some of these results are doubtful; see the notes after them.", "structure": {"cell": {"a": 8.22}, "sites": [["Sr", "8c", 0.25, 0.25, 0.25], ["Ca", "4a", 0, 0, 0], ["Ir", "4b", 0.5, 0.5, 0.5], ["O", "24e", 0.2678, 0, 0]], "relaxed_in": "r²SCAN", "starting_structure": "a calculated one from the Open Quantum Materials Database"}, "values": {"magnetic_order": "antiferromagnetic", "kind_of_order_is_decided_in_this_method": true, "net_moment_μB_per_formula_unit": 0.0, "site_moments_μB": {"Ir": [1.15, -1.15], "O": [0.15, -0.15]}, "with_spin_orbit": {"sizes_of_spin_moments_μB": {"Ir": 1.08, "O": 0.14}}, "without_it_on_the_same_k_points": {"sizes_of_spin_moments_μB": {"Ir": 1.15, "O": 0.15}}, "list_of_orders": [{"order": "the ground state's order (spins opposed in 2/3 of the Ir–Ir pairs at 5.82 Å)", "energy_meV_per_magnetic_atom": -84}, {"order": "spins opposed in half of the Ir–Ir pairs at 5.82 Å", "energy_meV_per_magnetic_atom": -65}, {"order": "parallel spins", "energy_meV_per_magnetic_atom": 0}, {"order": "no moments", "energy_meV_per_magnetic_atom": 435}]}, "ground_state": {"method": "r²SCAN", "program": "dft", "energy_above_hull_meV_per_atom": 49}, "notes_on_the_results": {"notes": ["By their coarse meshes of k-points, the list's energies can be several meV off.", "The crystal lies 49 meV per atom above another structure of this formula, one from the Materials Project in space group P2_1/c.", "Spins are opposed in 2/3 of the Ir–Ir pairs at 5.81 Å and in none at 8.22 Å. The spins form alternating (100) layers, 4.1 Å apart.", "This is the lowest state found from four collinear starts. The list's distances and energies, per Ir, are from rougher runs with fewer k-points, on the structure relaxed from parallel spins. With the two compared states relaxed and with the full k-points, this state lies 85 meV per Ir below parallel spins. In the list, the state at +435 is a metal.", "Without a U, the gap in r²SCAN of a compound with moments on an open d shell can be several times too narrow."]}}